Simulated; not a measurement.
{"material": "amorphous SiO₂/largely crystalline HfO₂ with an oxide layer of 75% Be and 25% Ga", "family": "dipole layers between amorphous silica and largely crystalline hafnia", "design": {"dopant": "Ga", "codopant": "Be", "share": 75}, "added_cations_1e14_per_cm2": {"Be": 5.44, "Ga": 1.81}, "method": "Learned potentials made this structure. NEP89 quenched the two films, and PET-MAD relaxed them, and then, with every mass set to 25 u, melted the middle of the stack at 5000 K, held it at 3200 K for 4.5 ps, cooled it to 1400 K in 9 ps and then to 100 K, and relaxed it. r²SCAN at 500 eV (PAW, Γ point, dipole correction) then relaxed it for up to 12 steps, towards 0.12 eV/Å. Atoms tagged 0 stayed where the potentials put them, and those tagged 2 moved as one body. The undoped stacks' and crystalline oxides' values were calculated beforehand in the DFT code, with the same PAW files. A threshold shift is the vacuum step of a blank, which is the same stack with a layer of HfO₂, less this stack's.", "check_against_measurements": "This method missed its check: for six elements, differences between mean shifts were 0.32 V off, where 0.25 was allowed and predicting no change gives 0.44. That supports a large change's direction, and not its size. The other quantities are unchecked. No measured shift was compared for Be. No measured shift was compared for Ga.", "limits": "There is no silicon channel, gate metal or fixed charge, and the layer was put at the interface by hand. The potentials have no explicit long-range electrostatics. PET-MAD's energies favour large dipoles more than r²SCAN's do, so it probably exaggerates differences between layers. The slab's free faces can set its gap. The melt's height is fixed by an assumed volume for each oxide, which the added thickness mostly repeats.", "note": "This is one small glass. Its step scatters from glass to glass by 0.6 to 1.2 V, depending on the layer, so only the mean of many is a prediction. A state's shares are as the DFT code divides it among the atoms, and another division would give other shares.", "zero_of_the_shifts": "The blank only adds HfO₂ to HfO₂, which should shift nothing, yet its vacuum step lies 0.26 ± 0.05 V from that of the stack with no layer, for an unknown cause. So the zero of these shifts is unsure by about that much, and those from the blank were mostly more negative than the measured ones.", "threshold_shift_of_all_cells_V": {"mean": 0.144, "standard_error": 0.078, "cells": 127, "mean_from_the_stack_with_no_layer": 0.412}, "r2SCAN": {"vacuum_step_hafnia_less_silica_eV": -1.896, "slab_gap_eV": 3.579, "highest_filled_state_shares": {"O": 0.93, "Si": 0.04, "Hf": 0.0, "Be": 0.02, "Ga": 0.0}, "lowest_empty_state_shares": {"O": 0.47, "Si": 0.01, "Hf": 0.41, "Be": 0.01, "Ga": 0.1}, "threshold_shift_V": 0.93, "largest_force_left_eV_per_angstrom": 0.043, "dopants": {"Be": {"effective_coordination_number": 2.9, "oxygen_bond_angstrom": 1.551, "share_of_its_oxygens_on_Si": 0.76, "share_of_its_oxygens_on_Hf": 0.35}, "Ga": {"effective_coordination_number": 4.09, "oxygen_bond_angstrom": 1.868, "share_of_its_oxygens_on_Si": 0.29, "share_of_its_oxygens_on_Hf": 0.86}}, "Si_O_Si_bridges": 38, "oxygens_on_one_Si": 20, "O_O_bonds": 0}, "HSE06_on_that_structure": {"vacuum_step_hafnia_less_silica_eV": -2.016, "slab_gap_eV": 4.735}, "structure_from_the_learned_potentials": {"cell_angstrom": [10.5, 10.5, 28.0], "elements": "O Si Si Si O O O Si O O O O O O O Si O O Si Si O O Si O O Si O O Si O Si O Si O Si O O O Si O O O O O Si Si O O O Si O O O O Si O O Si O O O O O Si O Si O Si Si Si O O O O Hf O O O Hf Hf O Hf O Hf Hf O O Hf O O O O Hf O O O O Hf Hf O O O Hf O O Hf O O O O Hf O Hf Hf O O Hf Hf Hf O O O O O O O O O Hf O O Hf Hf Hf Hf O O O O Hf O O O O Be O O Be O O O Be O Ga O Be Be O Be Ga O", "tags": "00010101100101010011101101110001011110000001000010010101011110101100010112121211111222221212111212222222112122211212121121221211112122121122211111111111111111111", "positions_angstrom": [[7.743, 0.365, 5.636], [9.655, 6.299, 8.254], [7.18, 1.645, 6.511], [9.902, 7.626, 10.99], [1.966, 5.513, 5.838], [2.717, 3.82, 9.838], [10.245, 7.582, 7.469], [1.98, 9.291, 10.345], [1.457, 0.171, 10.991], [6.762, 8.245, 5.441], [7.498, 1.3, 8.089], [10.238, 6.59, 12.182], [8.402, 5.485, 7.604], [5.511, 2.056, 12.436], [0.429, 5.288, 8.176], [8.895, 2.907, 14.055], [3.124, 0.401, 6.862], [3.268, 7.054, 7.6], [3.877, 9.926, 14.661], [1.916, 3.389, 11.182], [4.718, 4.699, 12.299], [9.973, 4.476, 5.884], [5.339, 5.872, 11.239], [6.828, 5.422, 10.882], [5.882, 6.712, 7.429], [1.163, 6.039, 12.699], [9.476, 0.508, 10.164], [7.085, 9.91, 10.129], [1.796, 0.036, 7.732], [5.55, 1.588, 6.311], [4.544, 6.226, 8.187], [0.825, 8.183, 10.5], [3.195, 3.532, 8.278], [9.254, 6.799, 9.748], [2.833, 3.707, 15.679], [7.199, 2.656, 10.508], [1.141, 6.294, 14.319], [1.057, 1.199, 8.626], [6.973, 10.341, 8.638], [4.412, 6.795, 5.302], [4.245, 4.676, 7.804], [9.366, 8.758, 5.45], [4.045, 2.17, 8.387], [5.097, 7.257, 12.08], [7.913, 9.271, 6.03], [8.308, 4.665, 6.207], [7.144, 5.593, 5.403], [2.264, 9.379, 8.778], [2.961, 2.546, 12.176], [2.872, 6.86, 6.022], [5.365, 10.351, 8.28], [4.598, 6.215, 9.815], [7.734, 9.245, 7.679], [3.373, 8.965, 11.084], [6.051, 6.814, 5.817], [0.58, 2.565, 10.826], [7.751, 3.126, 6.181], [7.033, 1.978, 11.969], [7.753, 0.202, 16.157], [7.796, 0.55, 12.264], [2.493, 6.823, 12.233], [1.903, 3.441, 7.266], [0.1, 9.031, 14.179], [0.908, 4.65, 6.744], [1.385, 4.597, 12.08], [3.65, 7.924, 12.256], [0.64, 10.018, 6.761], [0.274, 8.526, 6.27], [4.538, 0.976, 7.429], [0.413, 1.109, 10.123], [1.712, 7.989, 5.632], [8.071, 2.908, 15.497], [8.777, 6.378, 15.557], [2.225, 5.805, 20.877], [10.388, 2.603, 18.518], [10.198, 2.309, 20.67], [0.797, 9.628, 16.711], [2.226, 9.305, 20.88], [4.524, 2.458, 18.443], [5.249, 5.824, 18.601], [5.854, 2.442, 17.086], [2.025, 5.843, 18.251], [5.936, 6.123, 14.345], [3.691, 9.304, 22.277], [6.356, 0.561, 21.175], [7.471, 2.312, 20.878], [4.943, 5.81, 20.693], [6.356, 7.559, 21.176], [0.351, 1.786, 16.692], [4.986, 0.558, 22.65], [4.129, 4.391, 15.066], [7.802, 4.061, 22.694], [0.101, 9.205, 18.571], [6.253, 3.984, 19.067], [1.101, 4.103, 19.048], [7.468, 9.31, 20.88], [8.742, 9.249, 18.248], [3.691, 2.303, 22.277], [8.948, 2.309, 22.258], [10.24, 7.559, 22.625], [7.8, 0.562, 22.693], [10.197, 5.808, 20.67], [3.69, 5.804, 22.275], [4.943, 9.309, 20.694], [1.094, 7.525, 19.1], [2.183, 0.662, 16.735], [2.543, 7.553, 22.694], [8.481, 1.885, 18.085], [2.543, 4.054, 22.693], [4.987, 7.555, 22.65], [1.112, 0.554, 21.158], [6.563, 5.576, 17.058], [4.854, 9.093, 18.329], [1.111, 4.054, 21.155], [3.614, 0.425, 18.174], [2.543, 0.554, 22.698], [10.34, 5.26, 15.754], [8.948, 5.808, 22.258], [1.412, 8.186, 15.321], [3.126, 2.518, 16.835], [10.242, 4.056, 22.626], [6.061, 7.634, 19.094], [10.239, 0.559, 22.626], [4.987, 4.058, 22.652], [3.729, 4.464, 18.484], [4.944, 2.311, 20.694], [6.09, 0.269, 18.937], [5.368, 10.358, 14.689], [6.965, 7.079, 15.582], [3.688, 7.128, 18.118], [2.226, 2.303, 20.88], [8.885, 9.772, 13.5], [1.111, 7.555, 21.156], [8.947, 9.308, 22.258], [7.387, 3.697, 17.292], [7.47, 5.809, 20.878], [3.399, 8.649, 13.725], [7.516, 8.792, 14.501], [7.801, 7.559, 22.692], [6.356, 4.06, 21.176], [10.196, 9.309, 20.67], [0.824, 6.922, 16.751], [0.838, 0.638, 18.944], [9.474, 4.185, 17.393], [4.471, 3.093, 12.214], [7.911, 3.099, 12.834], [9.014, 8.831, 11.681], [8.348, 10.245, 10.856], [9.466, 1.311, 14.18], [1.959, 2.998, 14.561], [2.808, 0.671, 14.516], [4.926, 5.07, 13.957], [5.991, 8.755, 16.693], [7.627, 0.144, 18.004], [1.835, 4.725, 16.504], [6.582, 9.808, 15.47], [2.546, 1.99, 13.631], [9.98, 4.054, 14.208], [7.325, 4.09, 10.612], [9.143, 1.373, 16.065], [3.18, 9.319, 16.063]]}, "structure_after_r2SCAN": {"cell_angstrom": [10.5, 10.5, 28.0], "elements": "O Si Si Si O O O Si O O O O O O O Si O O Si Si O O Si O O Si O O Si O Si O Si O Si O O O Si O O O O O Si Si O O O Si O O O O Si O O Si O O O O O Si O Si O Si Si Si O O O O Hf O O O Hf Hf O Hf O Hf Hf O O Hf O O O O Hf O O O O Hf Hf O O O Hf O O Hf O O O O Hf O Hf Hf O O Hf Hf Hf O O O O O O O O O Hf O O Hf Hf Hf Hf O O O O Hf O O O O Be O O Be O O O Be O Ga O Be Be O Be Ga O", "tags": "00010101100101010011101101110001011110000001000010010101011110101100010112121211111222221212111212222222112122211212121121221211112122121122211111111111111111111", "positions_angstrom": [[7.743, 0.365, 5.636], [9.655, 6.299, 8.254], [7.18, 1.645, 6.511], [10.026, 7.579, 10.997], [1.966, 5.513, 5.838], [2.768, 3.827, 9.841], [10.245, 7.582, 7.469], [2.065, 9.27, 10.351], [1.52, 0.138, 11.003], [6.762, 8.245, 5.441], [7.498, 1.3, 8.089], [10.403, 6.536, 12.181], [8.402, 5.485, 7.604], [5.721, 2.107, 12.56], [0.429, 5.288, 8.176], [9.231, 2.894, 14.045], [3.124, 0.401, 6.862], [3.268, 7.054, 7.6], [4.208, 9.878, 14.638], [2.065, 3.351, 11.216], [4.908, 4.701, 12.285], [9.973, 4.476, 5.884], [5.463, 5.872, 11.191], [6.937, 5.417, 10.78], [5.882, 6.712, 7.429], [1.354, 6.028, 12.685], [9.543, 0.536, 10.222], [7.141, 9.946, 10.139], [1.796, 0.036, 7.732], [5.55, 1.588, 6.311], [4.544, 6.226, 8.187], [0.952, 8.124, 10.51], [3.195, 3.532, 8.278], [9.32, 6.786, 9.768], [3.223, 3.657, 15.681], [7.355, 2.632, 10.57], [1.405, 6.299, 14.299], [1.057, 1.199, 8.626], [6.973, 10.341, 8.638], [4.412, 6.795, 5.302], [4.245, 4.676, 7.804], [9.366, 8.758, 5.45], [4.045, 2.17, 8.387], [5.261, 7.256, 12.045], [7.913, 9.271, 6.03], [8.308, 4.665, 6.207], [7.144, 5.593, 5.403], [2.264, 9.379, 8.778], [3.164, 2.512, 12.158], [2.872, 6.86, 6.022], [5.365, 10.351, 8.28], [4.645, 6.22, 9.814], [7.734, 9.245, 7.679], [3.487, 8.988, 11.063], [6.051, 6.814, 5.817], [0.714, 2.534, 10.903], [7.751, 3.126, 6.181], [7.233, 1.998, 12.055], [8.161, 0.16, 16.137], [7.952, 0.538, 12.323], [2.654, 6.835, 12.18], [1.903, 3.441, 7.266], [0.383, 9.025, 14.168], [0.908, 4.65, 6.744], [1.602, 4.565, 12.138], [3.814, 7.928, 12.205], [0.64, 10.018, 6.761], [0.274, 8.526, 6.27], [4.538, 0.976, 7.429], [0.488, 1.106, 10.154], [1.712, 7.989, 5.632], [8.474, 2.86, 15.521], [9.175, 6.353, 15.615], [2.694, 5.754, 20.888], [10.81, 2.555, 18.52], [10.667, 2.259, 20.681], [1.164, 9.606, 16.702], [2.695, 9.255, 20.89], [4.947, 2.404, 18.44], [5.694, 5.776, 18.61], [6.28, 2.399, 17.109], [2.466, 5.811, 18.246], [6.334, 6.055, 14.293], [4.16, 9.253, 22.288], [6.825, 0.51, 21.186], [7.94, 2.262, 20.888], [5.412, 5.76, 20.704], [6.825, 7.508, 21.186], [0.76, 1.737, 16.689], [5.455, 0.507, 22.66], [4.51, 4.334, 15.042], [8.271, 4.01, 22.705], [0.526, 9.149, 18.572], [6.73, 3.961, 19.083], [1.545, 4.05, 19.05], [7.937, 9.26, 20.891], [9.17, 9.233, 18.283], [4.16, 2.253, 22.288], [9.417, 2.258, 22.269], [10.709, 7.509, 22.635], [8.269, 0.511, 22.704], [10.666, 5.758, 20.681], [4.159, 5.754, 22.286], [5.412, 9.259, 20.705], [1.555, 7.486, 19.109], [2.595, 0.601, 16.778], [3.012, 7.503, 22.704], [8.907, 1.845, 18.105], [3.012, 4.004, 22.704], [5.456, 7.505, 22.661], [1.58, 0.504, 21.169], [6.946, 5.521, 17.028], [5.319, 9.032, 18.366], [1.58, 4.003, 21.166], [4.063, 0.366, 18.178], [3.012, 0.503, 22.709], [10.735, 5.225, 15.769], [9.417, 5.757, 22.268], [1.728, 8.187, 15.288], [3.534, 2.47, 16.841], [10.711, 4.005, 22.637], [6.528, 7.574, 19.108], [10.708, 0.508, 22.636], [5.456, 4.007, 22.662], [4.175, 4.416, 18.494], [5.413, 2.26, 20.705], [6.545, 0.217, 18.955], [5.717, 10.244, 14.687], [7.349, 7.014, 15.547], [4.143, 7.09, 18.142], [2.695, 2.252, 20.89], [9.169, 9.772, 13.463], [1.58, 7.505, 21.166], [9.416, 9.258, 22.268], [7.817, 3.665, 17.305], [7.939, 5.759, 20.889], [3.635, 8.628, 13.703], [7.87, 8.741, 14.496], [8.27, 7.508, 22.703], [6.825, 4.009, 21.187], [10.665, 9.258, 20.681], [1.238, 6.896, 16.751], [1.301, 0.578, 18.934], [9.887, 4.145, 17.422], [4.66, 3.1, 12.239], [8.172, 3.084, 12.891], [9.159, 8.8, 11.676], [8.407, 10.258, 10.874], [9.824, 1.305, 14.121], [2.303, 2.966, 14.59], [3.169, 0.646, 14.514], [5.277, 5.035, 13.924], [6.411, 8.7, 16.705], [8.061, 0.122, 17.986], [2.26, 4.706, 16.504], [6.956, 9.728, 15.472], [2.831, 1.946, 13.64], [10.31, 4.045, 14.217], [7.396, 4.071, 10.523], [9.573, 1.321, 16.018], [3.528, 9.274, 16.045]]}, "run_times": ["melt and quench of 2 cells with the learned potential PET-MAD, 64 runs (161 atoms): 1,880 to 5,848 s each on 4 vCPUs (AMD EPYC, Intel Xeon).", "r²SCAN relaxation, 127 runs (161 atoms): 128 to 845 s each on 16 vCPUs (AMD EPYC, Intel Xeon).", "HSE06 single point, 4 runs (161 atoms): 317 to 617 s each on 16 vCPUs (AMD EPYC)."]}